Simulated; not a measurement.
{"title": "Selective deposition: a molecule's loss from a full layer of AcOH [acetic acid] on bare Ru(0001), by NH₃ [ammonia]", "notation": "A star marks what is bound to the surface. Where an atom or a bond is called the face's, it may be the layer's.", "scope": "Only a few sorts of loss were searched, and “the by-product” is whatever leaves the layer. The co-reactant has to react within the layer. Any that splits elsewhere on the metal and diffuses in is left out. No other isomer of what leaves was searched.", "series": [{"series": "Selective deposition: a molecule's loss from a layer of AcOH [acetic acid] on each surface, by NH₃ [ammonia]", "what_changes": "the surface"}, {"series": "Selective deposition: a molecule's loss from a layer of each inhibitor on bare Ru(0001), by NH₃ [ammonia]", "what_changes": "the inhibitor"}, {"series": "Selective deposition: a molecule's loss from a layer of AcOH [acetic acid] on bare Ru(0001), by each co-reactant", "what_changes": "the co-reactant"}], "method": {"slab": "The slab was cut from the bulk crystal, with 4 atomic layers. The lowest 2 are held at the bulk's places. Its pattern was then repeated in a wider cell. It carries a layer of C₂H₃O₂ from AcOH, held by O–Ru bonds (AcOH → C₂H₃O₂* + ½ H₂), with 12 in the cell, or 7.6 per nm². Learned potentials proposed that packing, and it's full by our own criterion. For each sort of loss up to three molecules were tried, from the half that the potential finds better held (or the nearest pairs, for a disulfide), and the easiest is given. A weaker one may go sooner, and the last ones later. For this record DFT relaxed all but the 50 held atoms of the slab's 184 (Ru₁₀₀C₂₄H₃₆O₂₄), in a periodic cell of 13.49 by 13.49 Å at 120° (1.57 nm²) that is 27.5 Å high.", "dft": "Plane-wave PAW DFT, with a cutoff of 540 eV (around which the plane waves fade out), a 2×2 mesh of k-points shifted from Γ by 0.5 and 0.5 of a step, Gaussian smearing of 0.2 eV and a dipole correction. Each gas is one molecule in a box, at the same cutoff. Structures were converged on r²SCAN+rVV10's own forces, to 0.03 eV/Å unless a doubt says otherwise, by our optimiser, in which a learned potential only chooses the next point. Each energy is then a single point with a search for lower electronic states, magnetic ones included. The values in optB88-vdW, rev-vdW-DF2 and RPBE are such single points on r²SCAN+rVV10's structures, and not those methods' own minima or saddles. RPBE has no dispersion term, so can put a state that dispersion binds, as it does a large adsorbed molecule, far too high.", "search_for_poses": "The bound state is the lowest unreacted one that the searches for reactions met, so only places near the reacting sites were tried.", "search_for_reactions": "The sorts of reaction were chosen by rule, from the molecule's groups and the face's sites. Each was searched with the potential PET-MAD (PET-MAD-S 1.6, learned from r²SCAN without spin), with D3(BJ) added, from many docked starts at a few sites of each kind, by climbing from half-made bonds and by driving them. DFT followed the likeliest paths of the likeliest sorts, going by their tops and by how firmly their products are held. A product is its own path's, and a lower one may lie at another site. A saddle has a negative curvature in DFT, and was followed down on both sides. No barrier was searched for between the gas, the bound state and a path's own start. A lower path, or another reaction altogether, may exist.", "warnings": "The optimiser's points go through the program's interface for dynamics, which can warn of a trajectory's energy whenever the search jumps to an unrelated structure. A real change of electronic state at a given structure shows against its single point, and is then listed as a doubt.", "states": "All of these are r²SCAN+rVV10's, unless a key names another method. An atom's number is its place in the cell, and a bonded neighbour is any atom within about 1.3 times the sum of the covalent radii, which at a saddle can be a mere contact. Energies count from the surface before the step, with any arriving gas far away. An imaginary wavenumber is from DFT's curvature along a direction that the optimiser's model gave, so its size is a lower limit. Where a molecule has no bound empty level, its LUMO is a state of its box. A d band's centre is taken from 10 eV below the Fermi level to 5 eV above. The dipole is the whole cell's, and is positive where its positive end is on top. Lists of vibrations hold the other atoms still, and so can give a smaller imaginary one. Positions are those of the molecule and the atoms that hold it, with the vacuum along +z."}, "known_errors": ["This method's transition states missed our check against measurements: r²SCAN+rVV10 put 18 of 19, mostly of small molecules on silicon and metals, lower against the gas than experiments do, and was off by 0.38 eV on average (76% of their mean size, or 3.7 decades in a rate at 250 °C), and rev-vdW-DF2 by 0.30 eV (59%). A second check judged r²SCAN+rVV10's mean errors by pass marks that we fixed beforehand. Its measurements are mostly of small molecules, and its desorptions mostly of weakly bound ones, near 200 K. The 55 free-energy barriers to desorption from metals were 22% off, mostly too high, which passes, but is no better than guessing one value for all (rev-vdW-DF2 was 30% off, mostly too low, and misses). Without Au and Ag r²SCAN+rVV10's error is 32%, which would miss. The 31 on bare oxides and graphite were 18% off, which passes (rev-vdW-DF2 was 29% off, and misses). The 20 prefactors of desorption were 1.5 decades off, mostly too high, which only just passes, but is no better than guessing one value for all. The 16 free-energy barriers to a first reaction on metals were 26% off, mostly too low, which misses (rev-vdW-DF2 was 26% off, mostly too low, and misses). The 14 free-energy barriers to a layer's decomposition on metals were 51% off, mostly too high, which misses, and is no better than guessing one value for all (rev-vdW-DF2 was 50% off, and misses). The worst was four times too high, in a perfect layer that left its fragments no free site, and 3 more layers gave no value. The 10 chances that a precursor reacts at a collision were 4.2 decades off, too high in 8, which misses, and is no better than guessing one value for all (rev-vdW-DF2 was 4.0 decades off, too high in 8, and misses). About half of those references are our estimates from the dose that saturates a face, whereas the calculation is for its best site. The 12 chances that H₂ or CH₄ reacts at a collision with a metal were 1.6 decades off, too high in 12, which passes (rev-vdW-DF2 was 1.0 decades off, too high in 10, and passes). The 43 full layers' densities were 27% off, which misses. On metals the outcome was right for 42 of 43 molecules that react on heating, and 18 of 27 that leave whole, which misses. Another 5 of its slowest cases hadn't ended. No rate was checked for a precursor of Mo, Ru or Hf, on a native oxide, or for any precursor on a layer.", "Outside the rates, energies are electronic ones, extrapolated to no smearing, with no zero-point, thermal or entropy terms and no spin–orbit coupling. They hold for this slab and coverage, and the slab's size wasn't varied for this case.", "The layer is one small, perfect patch, and its neighbours' rearranging adds noise to every energy. A molecule beside a gap, a step or an earlier loss may go much sooner. One that has made further bonds to the face or to its neighbours, which this layer leaves out, may go much later.", "These are calculated steps on ideal slabs, and no forecast of whether or where a film grows, even where the methods agree. A rule that we built on such steps called 22 of 50 published cases of selective deposition rightly (44%), where always saying “no selectivity” gets 25."], "doubts": ["Some of these results are doubtful; see the notes after them."], "binding": {"value": {"quantity": "adsorption energy, which is negative where it binds. With its sign turned it's the barrier to desorption, if none lies in the way of adsorption", "eV": {"r²SCAN+rVV10": -0.65, "optB88-vdW": -0.35, "rev-vdW-DF2": -0.39, "RPBE": 1.02}, "agreement": "The slab's 3 methods with dispersion agree on the sign, and span 0.30 eV, or 46% of r²SCAN+rVV10's value. RPBE, without dispersion, has the opposite sign to r²SCAN+rVV10."}, "held_by": "1 bond between its N and the face's Ru and 6 hydrogen bonds between its H and the face's O", "shortest_distances_Å": {"its N to the face's Ru": 2.11, "its H to the face's O": 1.82}, "states": {"the surface alone": {"bonded_neighbours_Å": {"Ru88": "O146 2.05, 9 Ru at 2.55 to 2.72", "O125": "C123 1.26, Ru84 2.07"}, "bader_charges_e": {"Ru88": 0.26, "O125": -1.18}, "work_function_eV": 3.01, "d_band_centres_from_the_fermi_level_eV": {"Ru88": -1.8}, "dipole_e_Å": 1.8}, "the free molecule": {"bonded_neighbours_Å": {"N185": "H187 1.01, H186 1.01, H188 1.01", "H186": "N185 1.01"}, "bader_charges_e": {"N185": -1.05, "H186": 0.35}, "homo_lumo_gap_eV": {"r²SCAN+rVV10": 6.23}}, "the bound molecule": {"bonded_neighbours_Å": {"Ru88": "N185 2.11, 9 Ru at 2.54 to 2.71", "O125": "C123 1.27, Ru84 2.11", "N185": "H186 1.01, H188 1.01, H187 1.01, Ru88 2.11", "H186": "N185 1.01"}, "bader_charges_e": {"Ru88": 0.21, "O125": -1.21, "N185": -1.15, "H186": 0.47, "sum over the atoms from the gas": 0.19}, "work_function_eV": 2.87, "dipole_e_Å": 1.92}}, "vibrations": {"method": "r²SCAN+rVV10, harmonic, with imaginary wavenumbers written as negative", "moving_atoms": "H3NO6", "zero_point_energy_less_the_reactants_eV": 0.19, "wavenumbers_per_cm": [3547, 3529, 3409, 1603, 1586, 1210, 1099, 994, 992, 984, 982, 917, 835, 769, 590, 542, 534, 526, 522, 453, 434, 431, 395, 377, 346, 334, 316, 307, 285, 231]}, "positions_Å": "Ru84 16.15 3.10 12.28; Ru88 17.49 5.43 12.27; C123 14.78 3.08 14.95; O125 15.91 3.08 14.38; N185 17.29 5.31 14.37; H186 16.45 4.81 14.61; H187 18.08 4.77 14.71; H188 17.22 6.25 14.74"}, "reactions": [{"sort": "the group's replacement by the co-reactant", "equation": "C₂H₃O₂* + NH₃ → AcOH + NH₂*", "reacting_bonds": {"where_the_path's_search_began": "at a Ru atom bonded to one O and nine Ru, for the second molecule that was tried", "bonds_to_form": ["H186–O125"], "bonds_to_break": ["N185–H186"], "pairs_that_the_search_drew_together": ["N185–Ru84"], "bonds_free_to_break_or_stay": ["O124–Ru85", "O125–Ru84"]}, "outcome": "One saddle was found on the path.", "values": [{"quantity": "barrier, from the bound molecule to the highest saddle", "eV": {"r²SCAN+rVV10": 1.5, "optB88-vdW": 1.39, "rev-vdW-DF2": 1.39, "RPBE": 1.14}, "agreement": "The slab's 3 methods with dispersion span 0.11 eV, or 7% of r²SCAN+rVV10's value."}, {"quantity": "energy of the highest saddle, from the reactants apart", "eV": {"r²SCAN+rVV10": 0.85, "optB88-vdW": 1.03, "rev-vdW-DF2": 1.0, "RPBE": 2.16}, "agreement": "The slab's 3 methods with dispersion agree on the sign, and span 0.18 eV, or 21% of r²SCAN+rVV10's value. RPBE, without dispersion, has the same sign as r²SCAN+rVV10."}, {"quantity": "reaction energy with all the products on the surface, from the reactants apart", "eV": {"r²SCAN+rVV10": 0.72, "optB88-vdW": 0.89, "rev-vdW-DF2": 0.86, "RPBE": 2.0}, "agreement": "The slab's 3 methods with dispersion agree on the sign, and span 0.17 eV, or 24% of r²SCAN+rVV10's value. RPBE, without dispersion, has the same sign as r²SCAN+rVV10."}, {"quantity": "reaction energy with the by-product in the gas, from the reactants apart", "eV": {"r²SCAN+rVV10": 1.33, "optB88-vdW": 1.27, "rev-vdW-DF2": 1.1, "RPBE": 0.29}, "agreement": "The slab's 3 methods with dispersion agree on the sign, and span 0.23 eV, or 17% of r²SCAN+rVV10's value. RPBE, without dispersion, has the same sign as r²SCAN+rVV10."}, {"quantity": "desorption energy of the by-product, which includes the surface's relaxation afterwards, with no barrier searched for", "eV": {"r²SCAN+rVV10": 0.61, "optB88-vdW": 0.38, "rev-vdW-DF2": 0.25, "RPBE": -1.71}, "agreement": "The slab's 3 methods with dispersion agree on the sign, and span 0.36 eV, or 59% of r²SCAN+rVV10's value. RPBE, without dispersion, has the opposite sign to r²SCAN+rVV10."}], "states": [{"state": "the path's start", "is": "a minimum", "energy_eV": -0.65, "lengths_Å": {"H186–O125": 1.82, "N185–H186": 1.01, "N185–Ru84": 3.25, "O124–Ru85": 2.08, "O125–Ru84": 2.11}, "bonded_neighbours_Å": {"Ru84": "O125 2.11, 9 Ru at 2.55 to 2.74", "Ru85": "O124 2.08, 9 Ru at 2.55 to 2.72", "O124": "C123 1.25, Ru85 2.08", "O125": "C123 1.27, Ru84 2.11", "N185": "H186 1.01, H188 1.01, H187 1.01, Ru88 2.11", "H186": "N185 1.01"}, "bader_charges_e": {"Ru84": 0.23, "Ru85": 0.25, "O124": -1.19, "O125": -1.21, "N185": -1.15, "H186": 0.47, "sum over the atoms from the gas": 0.19}, "work_function_eV": 2.87, "dipole_e_Å": 1.92, "other_bonds_since_the_reactants": "Ru88–N185 and Ru92–O146 formed, and Ru88–O146 parted"}, {"state": "the saddle", "is": "a saddle", "energy_eV": 0.85, "lengths_Å": {"H186–O125": 1.19, "N185–H186": 1.32, "N185–Ru84": 2.44, "O124–Ru85": 2.1, "O125–Ru84": 3.4}, "angles_deg": {"N185–H186–O125": 160, "Ru84–O125–H186": 36}, "imaginary_wavenumber_per_cm": 857, "bonded_neighbours_Å": {"Ru84": "N185 2.44, 9 Ru at 2.54 to 2.77", "Ru85": "O124 2.10, 9 Ru at 2.56 to 2.74", "O124": "C123 1.24, Ru85 2.10", "O125": "H186 1.19, C123 1.28", "N185": "H187 1.02, H188 1.02, H186 1.32, Ru88 2.11, Ru84 2.44", "H186": "O125 1.19, N185 1.32"}, "bader_charges_e": {"Ru84": 0.14, "Ru85": 0.25, "O124": -1.22, "O125": -1.25, "N185": -1.23, "H186": 0.57}, "work_function_eV": 3.0, "dipole_e_Å": 1.81, "other_bonds_since_the_reactants": "Ru88–N185 and Ru92–O146 formed, and Ru88–O146 parted"}, {"state": "the path's end", "is": "a minimum", "energy_eV": 0.72, "lengths_Å": {"H186–O125": 1.01, "N185–H186": 1.72, "N185–Ru84": 2.2, "O124–Ru85": 2.14, "O125–Ru84": 3.51}, "bonded_neighbours_Å": {"Ru84": "N185 2.20, 9 Ru at 2.55 to 2.79", "Ru85": "O124 2.14, 9 Ru at 2.57 to 2.74", "O124": "C123 1.22, Ru85 2.14", "O125": "H186 1.01, C123 1.31", "N185": "H187 1.02, H188 1.02, Ru88 2.07, Ru84 2.20", "H186": "O125 1.01"}, "bader_charges_e": {"Ru84": 0.17, "Ru85": 0.22, "O124": -1.23, "O125": -1.22, "N185": -1.23, "H186": 0.61}, "work_function_eV": 2.9, "dipole_e_Å": 1.9, "other_bonds_since_the_reactants": "Ru88–N185 and Ru92–O146 formed, and Ru88–O146 parted"}, {"state": "the surface after the step", "is": "a minimum", "lengths_Å": {"N185–Ru84": 2.11}, "bonded_neighbours_Å": {"Ru84": "N185 2.11, 9 Ru at 2.56 to 2.73", "Ru85": "9 Ru at 2.53 to 2.73", "N185": "H187 1.01, H188 1.02, Ru88 2.08, Ru84 2.11"}, "bader_charges_e": {"Ru84": 0.21, "Ru85": 0.05, "N185": -1.19}, "work_function_eV": 3.0, "dipole_e_Å": 1.81, "other_bonds_since_the_reactants": "Ru88–N185 and Ru92–O146 formed, and Ru88–O146 parted"}, {"state": "the leaving gas", "is": "a molecule of C₂H₄O₂", "lengths_Å": {"H186–O125": 0.97}, "bonded_neighbours_Å": {"O124": "C123 1.20", "O125": "H186 0.97, C123 1.36", "H186": "O125 0.97"}, "bader_charges_e": {"O124": -1.23, "O125": -1.15, "H186": 0.59}, "homo_lumo_gap_eV": {"r²SCAN+rVV10": 6.05}}], "vibrations_at_its_top": {"method": "r²SCAN+rVV10, harmonic, with imaginary wavenumbers written as negative", "moving_atoms": "C2H6NO4", "zero_point_energy_less_the_reactants_eV": 0.0, "wavenumbers_per_cm": [3488, 3380, 3233, 3151, 3055, 1661, 1557, 1479, 1475, 1453, 1425, 1416, 1353, 1043, 1036, 1008, 992, 961, 931, 860, 697, 665, 608, 579, 534, 528, 473, 435, 346, 331, 286, 263, 224, 213, 182, 169, 134, 106, -864]}, "positions_Å": {"the saddle": "Ru84 2.74 3.17 12.28; Ru85 0.06 3.12 12.33; Ru88 4.01 5.39 12.24; C122 0.15 2.59 16.73; C123 0.87 2.97 15.47; O124 0.21 3.09 14.42; O125 2.12 3.16 15.61; H126 0.57 1.67 17.12; H127 -0.91 2.46 16.54; H128 0.31 3.37 17.49; N185 3.47 4.59 14.12; H186 2.68 3.73 14.74; H187 4.36 4.36 14.55; H188 3.02 5.39 14.56", "the surface after the step": "Ru84 2.71 3.18 12.32; Ru85 0.02 3.11 12.26; Ru88 3.99 5.39 12.28; N185 3.34 4.35 13.96; H187 4.11 4.00 14.51; H188 2.62 4.79 14.54"}}], "rates": {"about": "Rates are by transition-state theory, from each named method's energies on r²SCAN+rVV10's structures, with a value for each temperature. The spread is the range of the methods' logarithms. rev-vdW-DF2 and optB88-vdW are close kin, so their agreement shows little. Gases are ideal, with their translation, rigid rotation, symmetry number and spin. Calculated vibrations are r²SCAN+rVV10's harmonic ones, of the whole molecule and of the surface's light atoms that it engages. A small imaginary one counts as real, and any under 50 cm⁻¹ is raised to that. Every site is taken to cover 0.2 nm², to match the calculated one, to ignore its neighbours and to trap each molecule that strikes it while it's empty. Desorption follows from that by detailed balance. “At once” marks a constant over kT/h, about 10¹³ s⁻¹, where this theory fails and no spread is given. A reaction's rate is how fast an unreacted site is converted for good, if that were its only reaction. A layer's group that leaves as a molecule counts as lost only once it's in the gas. The rate includes the wait for a molecule, so it can't exceed the collisions, and methods that all reach that limit may still differ on the barrier. Tunnelling, other conformers and a weakly bound molecule's free gliding are left out, so the spread isn't the whole error. These are single steps on an ideal face, and not rates of growth.", "celsius": [150, 250, 350, 450], "gas_pressure_Pa": 10, "log10_collisions_with_a_site_per_second": [4.8, 4.7, 4.7, 4.7], "the_whole_molecule": {"vibrations": "calculated", "entropy_of_adsorption_J_per_mol_K_at_250_C_and_1_bar": -175, "desorption": {"log10_prefactor_per_second_at_250_C": 17.7, "arrhenius_activation_energy_eV_at_250_C": {"r²SCAN+rVV10": 0.49}, "log10_rate_constant_per_second": {"r²SCAN+rVV10": [11.8, 12.9, "at once", "at once"], "rev-vdW-DF2": ["at once", "at once", "at once", "at once"], "optB88-vdW": ["at once", "at once", "at once", "at once"]}}, "log10_share_of_sites_taken_if_it_did_not_react": {"r²SCAN+rVV10": [-7.0, -8.2, -9.0, -9.5], "rev-vdW-DF2": [-10.0, -10.6, -11.0, -11.3], "optB88-vdW": [-10.5, -11.0, -11.4, -11.6], "spread": [3.5, 2.8, 2.4, 2.1]}}, "reactions": [{"equation": "C₂H₃O₂* + NH₃ → AcOH + NH₂*", "vibrations": "calculated", "over_its_transition_state_from_the_bound_molecule": {"log10_prefactor_per_second_at_250_C": 13.9, "arrhenius_activation_energy_eV_at_250_C": {"r²SCAN+rVV10": 1.35, "rev-vdW-DF2": 1.24, "optB88-vdW": 1.24}, "log10_rate_constant_per_second": {"r²SCAN+rVV10": [-2.3, 0.8, 2.9, 4.4], "rev-vdW-DF2": [-0.9, 1.9, 3.8, 5.2], "optB88-vdW": [-0.9, 1.9, 3.8, 5.2], "spread": [1.4, 1.1, 0.9, 0.8]}}, "log10_reverse_rate_constant_per_second": {"r²SCAN+rVV10": [12.7, 12.8, 12.9, 12.9], "rev-vdW-DF2": [12.6, 12.7, 12.8, 12.9], "optB88-vdW": [12.6, 12.7, 12.8, 12.9], "spread": [0.1, 0.1, 0.1, 0.0]}, "desorption_of_its_by_product": {"log10_rate_constant_per_second": {"r²SCAN+rVV10": [12.7, "at once", "at once", "at once"], "rev-vdW-DF2": ["at once", "at once", "at once", "at once"], "optB88-vdW": ["at once", "at once", "at once", "at once"]}}, "log10_chance_that_a_colliding_molecule_reacts_before_it_leaves": {"r²SCAN+rVV10": [-14.3, -12.1, -10.8, -9.8], "rev-vdW-DF2": [-15.7, -13.5, -11.9, -10.8], "optB88-vdW": [-16.2, -13.8, -12.2, -11.0], "spread": [1.9, 1.7, 1.4, 1.2]}, "log10_rate_per_site_per_second": {"r²SCAN+rVV10": [-9.5, -7.4, -6.1, -5.1], "rev-vdW-DF2": [-11.0, -8.7, -7.2, -6.1], "optB88-vdW": [-11.4, -9.1, -7.5, -6.3], "spread": [1.9, 1.7, 1.4, 1.2]}}]}, "notes_on_the_results": {"doubts": ["The face has rearranged under the bound molecule, in that 1 of its Ru–O bonds parted. The binding includes that, and no barrier to it was searched for."]}, "run_times": ["r²SCAN+rVV10 relaxation, with the learned potential PET-MAD choosing the steps, 5 runs (180 to 188 atoms): 210 to 789 s each on 16 vCPUs (AMD EPYC, Intel Xeon).", "r²SCAN+rVV10 single point, with a search for lower electronic states, 8 runs (180 to 188 atoms): 2,432 to 3,706 s each on 16 vCPUs (AMD EPYC).", "r²SCAN+rVV10 relaxation of a molecule in the DFT code, with the learned potential PET-MAD choosing the steps, 2 runs (4 to 8 atoms): 15 to 95 s each on 8 vCPUs (AMD EPYC, Intel Xeon).", "r²SCAN+rVV10 single point of a molecule in the DFT code, with a search for lower electronic states, 2 runs (4 to 8 atoms): 16 to 28 s each on 8 vCPUs (AMD EPYC).", "search for the step's paths with the learned potential PET-MAD and D3(BJ) (188 atoms): 4,903 s on 32 vCPUs (Intel Xeon).", "r²SCAN+rVV10 search for saddles and their ends in the DFT code, with the learned potential PET-MAD choosing the steps (188 atoms): 2,788 s on 16 vCPUs (AMD EPYC).", "anneals by molecular dynamics, and relaxations with a learned potential, and not DFT (180 atoms): 86 s on one shared H100.", "rev-vdW-DF2 single point of a molecule in the DFT code, with a search for lower electronic states, 2 runs (4 to 8 atoms): 9 to 19 s each on 8 vCPUs (AMD EPYC).", "optB88-vdW single point of a molecule in the DFT code, with a search for lower electronic states, 2 runs (4 to 8 atoms): 11 to 19 s each on 8 vCPUs (AMD EPYC).", "RPBE single point of a molecule in the DFT code, with a search for lower electronic states, 2 runs (4 to 8 atoms): 11 to 12 s each on 8 vCPUs (AMD EPYC).", "rev-vdW-DF2 single point, with a search for lower electronic states (184 atoms): 1,290 s on 16 vCPUs (AMD EPYC).", "optB88-vdW single point, with a search for lower electronic states (184 atoms): 1,876 s on 16 vCPUs (Intel Xeon).", "RPBE single point, with a search for lower electronic states (184 atoms): 1,174 s on 16 vCPUs (AMD EPYC).", "rev-vdW-DF2 single points on 4 structures in the DFT code, with a search for lower electronic states (188 atoms): 4,420 s on 16 vCPUs (AMD EPYC).", "optB88-vdW single points on 4 structures in the DFT code, with a search for lower electronic states (188 atoms): 3,769 s on 16 vCPUs (Intel Xeon).", "RPBE single points on 4 structures in the DFT code, with a search for lower electronic states (188 atoms): 4,150 s on 16 vCPUs (AMD EPYC).", "r²SCAN+rVV10 force constants by finite differences in the DFT code, 6 runs (180 to 188 atoms): 1,853 to 5,674 s each on 16 vCPUs (AMD EPYC, Intel Xeon).", "r²SCAN+rVV10 force constants by finite differences in the DFT code, 2 runs (4 to 8 atoms): 62 to 414 s each on 8 vCPUs (AMD EPYC, Intel Xeon)."]}